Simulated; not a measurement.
{"material": "amorphous SiO₂/largely crystalline HfO₂ with an oxide layer of 75% Sn and 25% Lu", "family": "dipole layers between amorphous silica and largely crystalline hafnia", "design": {"dopant": "Lu", "codopant": "Sn", "share": 75}, "added_cations_1e14_per_cm2": {"Lu": 1.81, "Sn": 5.44}, "method": "Learned potentials made this structure. NEP89 quenched the two films, and PET-MAD relaxed them, and then, with every mass set to 25 u, melted the middle of the stack at 5000 K, held it at 3200 K for 4.5 ps, cooled it to 1400 K in 9 ps and then to 100 K, and relaxed it. r²SCAN at 500 eV (PAW, Γ point, dipole correction) then relaxed it for up to 12 steps, towards 0.12 eV/Å. Atoms tagged 0 stayed where the potentials put them, and those tagged 2 moved as one body. The undoped stacks' and crystalline oxides' values were calculated beforehand in the DFT code, with the same PAW files. A threshold shift is the vacuum step of a blank, which is the same stack with a layer of HfO₂, less this stack's.", "check_against_measurements": "This method missed its check: for six elements, differences between mean shifts were 0.32 V off, where 0.25 was allowed and predicting no change gives 0.44. That supports a large change's direction, and not its size. The other quantities are unchecked. No measured shift was compared for Lu. No measured shift was compared for Sn.", "limits": "There is no silicon channel, gate metal or fixed charge, and the layer was put at the interface by hand. The potentials have no explicit long-range electrostatics. PET-MAD's energies favour large dipoles more than r²SCAN's do, so it probably exaggerates differences between layers. The slab's free faces can set its gap. The melt's height is fixed by an assumed volume for each oxide, which the added thickness mostly repeats.", "note": "This is one small glass. Its step scatters from glass to glass by 0.6 to 1.2 V, depending on the layer, so only the mean of many is a prediction. A state's shares are as the DFT code divides it among the atoms, and another division would give other shares.", "zero_of_the_shifts": "The blank only adds HfO₂ to HfO₂, which should shift nothing, yet its vacuum step lies 0.26 ± 0.05 V from that of the stack with no layer, for an unknown cause. So the zero of these shifts is unsure by about that much, and those from the blank were mostly more negative than the measured ones. This layer's mean shift is negative from the blank and positive from the stack with no layer, so the calculation doesn't show which way it moves a threshold.", "threshold_shift_of_all_cells_V": {"mean": -0.09, "standard_error": 0.071, "cells": 122, "mean_from_the_stack_with_no_layer": 0.162}, "r2SCAN": {"vacuum_step_hafnia_less_silica_eV": -1.643, "slab_gap_eV": 2.967, "highest_filled_state_shares": {"O": 0.93, "Si": 0.02, "Hf": 0.0, "Sn": 0.01, "Lu": 0.04}, "lowest_empty_state_shares": {"O": 0.56, "Si": 0.02, "Hf": 0.09, "Sn": 0.31, "Lu": 0.01}, "threshold_shift_V": 0.025, "largest_force_left_eV_per_angstrom": 0.092, "dopants": {"Lu": {"effective_coordination_number": 4.76, "oxygen_bond_angstrom": 2.171, "share_of_its_oxygens_on_Si": 0.73, "share_of_its_oxygens_on_Hf": 0.36}, "Sn": {"effective_coordination_number": 5.31, "oxygen_bond_angstrom": 2.054, "share_of_its_oxygens_on_Si": 0.32, "share_of_its_oxygens_on_Hf": 0.74}}, "Si_O_Si_bridges": 38, "oxygens_on_one_Si": 20, "O_O_bonds": 0}, "structure_from_the_learned_potentials": {"cell_angstrom": [10.5, 10.5, 30.0], "elements": "O O O O O O Si Si O Si Si O Si Si O O O Si O O O O O Si O Si O O O O O O Si O O Si Si Si O Si O O O O Si O O O Si O O Si Si Si O Si O O O Si O Si O O O Si O O O Si O O O Hf O Hf O O Hf O O O O O Hf Hf O O O O O O Hf O Hf O O O O Hf O O O O O O Hf Hf Hf Hf O O Hf O O O Hf Hf O O O Hf O O O Hf Hf Hf O Hf O O O Hf Hf O O Hf O O O O O Hf O Sn Sn O Sn O Sn O O O O Sn O O O Lu O Sn O Lu O O O", "tags": "01001011010111000000111110000110010111011001010100001110001000111111111121122112221212221211211211112221111212112222212221212222212112111211211111111111111111111111111", "positions_angstrom": [[6.141, 8.973, 7.705], [0.452, 4.304, 12.994], [9.391, 1.949, 9.465], [10.166, 5.298, 6.659], [1.058, 7.776, 10.216], [6.963, 2.756, 8.818], [8.353, 3.197, 9.578], [10.471, 0.062, 12.579], [1.742, 6.793, 5.887], [4.46, 8.697, 10.854], [8.683, 5.002, 7.265], [9.229, 0.365, 11.564], [6.857, 3.981, 14.929], [4.743, 6.634, 17.366], [5.403, 3.307, 6.86], [3.148, 7.397, 8.064], [1.824, 9.548, 8.388], [3.17, 6.574, 6.659], [3.683, 3.306, 8.838], [4.172, 9.455, 9.454], [5.584, 9.507, 11.641], [7.527, 2.929, 13.963], [9.862, 5.625, 11.062], [3.267, 3.656, 10.417], [4.891, 7.166, 10.585], [0.199, 6.823, 6.409], [8.494, 9.266, 6.981], [4.538, 7.1, 5.931], [6.724, 8.22, 5.41], [3.146, 2.26, 11.215], [10.312, 9.192, 16.685], [7.877, 6.436, 7.044], [0.592, 8.653, 8.975], [1.846, 4.473, 10.646], [10.077, 9.801, 9.459], [9.054, 0.417, 9.94], [1.619, 7.999, 11.705], [6.444, 9.227, 12.997], [7.638, 0.006, 9.219], [8.384, 5.136, 11.591], [3.443, 3.022, 17.041], [3.407, 5.007, 6.911], [8.854, 4.558, 8.839], [1.566, 6.523, 12.334], [5.357, 8.448, 6.348], [8.431, 5.45, 13.206], [4.016, 9.436, 6.69], [0.526, 6.561, 15.164], [8.147, 7.855, 6.199], [7.968, 3.675, 6.58], [6.979, 1.038, 6.872], [7.304, 10.127, 7.693], [2.652, 1.752, 12.689], [5.473, 5.697, 10.338], [6.898, 0.076, 13.676], [4.506, 4.257, 7.826], [0.11, 7.644, 7.811], [5.345, 5.358, 8.74], [7.701, 8.198, 12.678], [3.329, 9.028, 8.139], [9.567, 7.525, 5.431], [6.842, 2.643, 7.208], [8.234, 3.562, 11.146], [4.928, 0.33, 15.828], [3.078, 8.633, 11.706], [8.534, 1.587, 17.932], [2.92, 2.916, 13.769], [1.6, 4.331, 15.788], [6.996, 5.75, 10.941], [0.818, 5.196, 11.707], [0.584, 9.012, 12.485], [1.087, 1.214, 12.471], [10.314, 3.59, 24.588], [10.119, 4.554, 14.753], [10.261, 2.507, 20.509], [10.313, 10.28, 23.063], [5.063, 9.162, 22.776], [6.776, 0.38, 20.894], [3.25, 9.202, 19.042], [5.062, 6.44, 22.576], [5.064, 3.911, 22.766], [6.811, 3.591, 24.586], [6.751, 5.288, 21.011], [8.563, 9.166, 22.77], [1.535, 6.579, 20.388], [6.813, 5.029, 23.056], [10.315, 6.396, 24.528], [10.311, 1.147, 24.54], [3.35, 7.698, 20.392], [1.562, 9.161, 22.771], [8.432, 5.218, 18.998], [3.231, 2.442, 20.633], [1.562, 7.688, 24.16], [3.337, 10.413, 20.871], [3.345, 3.786, 19.135], [8.564, 3.916, 22.774], [10.329, 0.002, 20.984], [5.582, 8.221, 14.028], [8.109, 4.671, 15.75], [8.262, 6.309, 17.135], [5.071, 1.19, 22.579], [8.563, 6.443, 22.574], [3.31, 8.836, 24.59], [7.983, 2.439, 19.2], [1.66, 5.155, 18.831], [1.576, 2.658, 18.729], [8.67, 1.118, 20.573], [1.563, 2.442, 24.165], [8.288, 6.698, 20.382], [5.062, 7.69, 24.163], [2.001, 0.79, 16.025], [6.58, 7.7, 20.207], [10.315, 5.027, 23.057], [3.314, 6.394, 24.532], [1.567, 6.438, 22.574], [10.311, 8.838, 24.587], [3.313, 10.275, 23.062], [0.08, 8.548, 14.935], [6.812, 6.397, 24.531], [6.813, 8.839, 24.589], [8.564, 1.195, 22.579], [10.131, 4.066, 19.122], [1.565, 3.908, 22.77], [8.706, 7.741, 18.482], [3.314, 3.588, 24.587], [3.314, 5.026, 23.057], [8.562, 7.693, 24.158], [5.064, 2.443, 24.161], [3.316, 1.146, 24.531], [4.936, 1.206, 20.42], [1.559, 1.188, 22.582], [4.589, 5.615, 18.678], [3.36, 5.153, 20.884], [6.813, 10.281, 23.064], [1.256, 2.435, 16.579], [5.188, 2.712, 18.993], [2.072, 8.713, 14.915], [8.563, 2.442, 24.165], [9.876, 2.43, 17.603], [5.696, 3.302, 15.887], [6.817, 1.148, 24.539], [9.002, 0.181, 18.702], [1.471, 10.255, 18.977], [1.452, 1.299, 20.402], [4.564, 0.256, 18.647], [5.171, 1.744, 17.159], [1.514, 6.132, 16.898], [10.424, 5.217, 20.828], [3.297, 10.22, 14.973], [4.33, 8.129, 17.761], [7.103, 6.858, 14.045], [6.259, 6.474, 16.861], [10.381, 7.789, 20.373], [9.87, 10.387, 14.081], [10.153, 5.28, 17.219], [10.318, 9.004, 18.664], [3.549, 6.055, 16.363], [7.418, 1.339, 16.801], [8.519, 7.407, 15.395], [8.217, 1.168, 14.719], [4.49, 4.584, 11.03], [5.076, 6.426, 20.524], [3.461, 0.433, 13.165], [3.798, 4.192, 15.131], [10.233, 2.637, 15.15], [5.9, 5.185, 14.293], [1.57, 7.684, 18.334]]}, "structure_after_r2SCAN": {"cell_angstrom": [10.5, 10.5, 30.0], "elements": "O O O O O O Si Si O Si Si O Si Si O O O Si O O O O O Si O Si O O O O O O Si O O Si Si Si O Si O O O O Si O O O Si O O Si Si Si O Si O O O Si O Si O O O Si O O O Si O O O Hf O Hf O O Hf O O O O O Hf Hf O O O O O O Hf O Hf O O O O Hf O O O O O O Hf Hf Hf Hf O O Hf O O O Hf Hf O O O Hf O O O Hf Hf Hf O Hf O O O Hf Hf O O Hf O O O O O Hf O Sn Sn O Sn O Sn O O O O Sn O O O Lu O Sn O Lu O O O", "tags": "01001011010111000000111110000110010111011001010100001110001000111111111121122112221212221211211211112221111212112222212221212222212112111211211111111111111111111111111", "positions_angstrom": [[6.141, 8.973, 7.705], [0.346, 4.297, 13.012], [9.391, 1.949, 9.465], [10.166, 5.298, 6.659], [1.046, 7.75, 10.201], [6.963, 2.756, 8.818], [8.351, 3.192, 9.57], [10.382, 0.012, 12.558], [1.742, 6.793, 5.887], [4.422, 8.685, 10.856], [8.683, 5.002, 7.265], [9.143, 0.332, 11.553], [6.57, 3.916, 14.918], [4.409, 6.568, 17.385], [5.403, 3.307, 6.86], [3.148, 7.397, 8.064], [1.824, 9.548, 8.388], [3.17, 6.574, 6.659], [3.683, 3.306, 8.838], [4.172, 9.455, 9.454], [5.548, 9.499, 11.634], [7.212, 2.865, 13.935], [9.804, 5.628, 11.087], [3.227, 3.632, 10.414], [4.854, 7.155, 10.591], [0.199, 6.823, 6.409], [8.494, 9.266, 6.981], [4.538, 7.1, 5.931], [6.724, 8.22, 5.41], [3.098, 2.232, 11.212], [9.994, 9.13, 16.677], [7.877, 6.436, 7.044], [0.592, 8.653, 8.975], [1.792, 4.433, 10.669], [10.077, 9.801, 9.459], [9.046, 0.414, 9.929], [1.574, 7.97, 11.701], [6.366, 9.178, 13.001], [7.638, 0.006, 9.219], [8.329, 5.109, 11.589], [3.131, 2.956, 17.019], [3.407, 5.007, 6.911], [8.854, 4.558, 8.839], [1.516, 6.493, 12.334], [5.357, 8.448, 6.348], [8.327, 5.384, 13.215], [4.016, 9.436, 6.69], [0.286, 6.516, 15.133], [8.147, 7.855, 6.199], [7.968, 3.675, 6.58], [6.979, 1.038, 6.872], [7.304, 10.127, 7.693], [2.546, 1.705, 12.657], [5.425, 5.685, 10.34], [6.813, -0.006, 13.738], [4.506, 4.257, 7.826], [0.11, 7.644, 7.811], [5.345, 5.358, 8.74], [7.632, 8.142, 12.71], [3.329, 9.028, 8.139], [9.567, 7.525, 5.431], [6.842, 2.643, 7.208], [8.21, 3.542, 11.141], [4.641, 0.256, 15.868], [3.035, 8.604, 11.706], [8.19, 1.522, 17.908], [2.735, 2.86, 13.76], [1.314, 4.282, 15.8], [6.94, 5.727, 10.964], [0.757, 5.166, 11.722], [0.514, 8.976, 12.46], [0.989, 1.17, 12.424], [9.913, 3.494, 24.572], [9.866, 4.55, 14.704], [9.886, 2.416, 20.465], [9.911, 10.184, 23.046], [4.662, 9.066, 22.759], [6.386, 0.291, 20.882], [2.874, 9.121, 19.031], [4.661, 6.344, 22.56], [4.662, 3.814, 22.75], [6.41, 3.495, 24.569], [6.361, 5.184, 20.987], [8.161, 9.07, 22.754], [1.166, 6.494, 20.384], [6.412, 4.933, 23.04], [9.914, 6.3, 24.512], [9.909, 1.051, 24.523], [2.98, 7.612, 20.39], [1.161, 9.064, 22.755], [8.083, 5.12, 18.977], [2.858, 2.356, 20.629], [1.161, 7.592, 24.143], [2.953, 10.316, 20.857], [2.99, 3.696, 19.136], [8.162, 3.819, 22.758], [9.926, -0.086, 20.962], [5.454, 8.153, 13.962], [7.823, 4.583, 15.745], [7.916, 6.226, 17.121], [4.669, 1.093, 22.562], [8.162, 6.347, 22.557], [2.909, 8.74, 24.574], [7.6, 2.346, 19.171], [1.299, 5.079, 18.827], [1.239, 2.579, 18.709], [8.277, 1.034, 20.55], [1.162, 2.345, 24.148], [7.929, 6.589, 20.368], [4.661, 7.594, 24.146], [1.688, 0.754, 15.966], [6.226, 7.603, 20.22], [9.914, 4.931, 23.04], [2.912, 6.298, 24.516], [1.166, 6.342, 22.558], [9.91, 8.742, 24.57], [2.912, 10.179, 23.045], [-0.155, 8.506, 14.934], [6.411, 6.301, 24.514], [6.412, 8.743, 24.572], [8.163, 1.099, 22.562], [9.785, 3.996, 19.096], [1.164, 3.812, 22.754], [8.337, 7.662, 18.484], [2.913, 3.492, 24.571], [2.913, 4.93, 23.041], [8.161, 7.597, 24.142], [4.663, 2.347, 24.144], [2.914, 1.05, 24.515], [4.55, 1.116, 20.402], [1.158, 1.092, 22.565], [4.22, 5.535, 18.68], [2.978, 5.062, 20.874], [6.412, 10.185, 23.047], [0.948, 2.384, 16.561], [4.837, 2.63, 18.994], [1.836, 8.661, 14.967], [8.162, 2.346, 24.149], [9.537, 2.351, 17.568], [5.389, 3.289, 15.888], [6.416, 1.052, 24.523], [8.629, 0.104, 18.668], [1.084, 10.175, 18.97], [1.072, 1.217, 20.383], [4.155, 0.197, 18.631], [4.864, 1.708, 17.142], [1.196, 6.075, 16.902], [10.045, 5.126, 20.814], [3.027, 10.193, 14.964], [4.016, 8.061, 17.798], [6.923, 6.776, 13.994], [5.919, 6.376, 16.884], [10.021, 7.702, 20.356], [9.758, 10.349, 14.053], [9.837, 5.233, 17.196], [9.94, 8.923, 18.651], [3.219, 6.03, 16.368], [7.099, 1.319, 16.745], [8.264, 7.292, 15.414], [8.093, 1.188, 14.713], [4.438, 4.572, 11.024], [4.702, 6.349, 20.516], [3.336, 0.384, 13.169], [3.51, 4.177, 15.126], [9.964, 2.618, 15.102], [5.685, 5.148, 14.245], [1.224, 7.615, 18.328]]}, "run_times": ["melt and quench of 2 cells with the learned potential PET-MAD, 64 runs (167 atoms): 2,305 to 6,877 s each on 4 vCPUs (AMD EPYC, Intel Xeon).", "r²SCAN relaxation, 128 runs (167 atoms): 154 to 1,148 s each on 16 vCPUs (AMD EPYC, Intel Xeon).", "HSE06 single point, 4 runs (167 atoms): 559 to 958 s each on 16 vCPUs (AMD EPYC, Intel Xeon)."]}